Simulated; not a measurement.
{"formula": "CoCu5", "space_group": "C2/m", "property": "magnetic ground state among collinear orders", "method": {"name": "r²SCAN", "program": "dft", "known_error": "On metals of V to Ni other than oxides and halides in our tests, it told rightly whether a magnet has a net moment or is an antiferromagnet in 82 of 96, made strong magnets' net moments 14% too large on average, and gave moments to 13 of 22 that have no magnetic order. Its competing phases and elements may have used any of our builds. Put on one zero, their energies agreed within 0.13 meV per atom in nine of ten, but about one magnetic run in fifty ended in another state."}, "notes": ["The moments are spins alone, and a site's is that within a sphere whose radius is about 0.4 of its atom's shortest bond.", "r²SCAN puts the magnetic metals Cr, Fe and Co too low in energy beside many of their compounds, so one that has been made can seem unstable, most of all where that element is among its competing phases.", "Plain r²SCAN's moments in the antiferromagnetic metals that we tested were about right where the measured ones are large, but 1 to 2 μB too high where those are about 2 μB or less. Plain r²SCAN also gives moments, small or large, to many metals that have no magnetic order."], "caution": "Some of these results are doubtful; see the notes after them.", "structure": {"cell": {"a": 11.047, "b": 2.511, "c": 5.084, "beta": 103.33}, "sites": [["Co", "2a", 0, 0, 0], ["Cu", "2c", 0, 0, 0.5], ["Cu", "4i", 0.3337, 0, 0.667], ["Cu", "4i", 0.3334, 0, 0.167]], "relaxed_in": "r²SCAN", "starting_structure": "a calculated one from the Alexandria database"}, "values": {"magnetic_order": "antiferromagnetic", "kind_of_order_is_decided_in_this_method": true, "net_moment_μB_per_formula_unit": 0.0, "site_moments_μB": {"Co": [1.91, -1.91]}, "list_of_orders": [{"order": "the ground state's order (spins opposed in none of the Co–Co pairs at 2.50 Å, all at 5.10 Å and all at 5.66 Å)", "energy_meV_per_magnetic_atom": -16.7}, {"order": "spins opposed in none of the Co–Co pairs at 2.50 Å, all at 5.10 Å and half at 5.66 Å", "energy_meV_per_magnetic_atom": -15.3}, {"order": "spins opposed in none of the Co–Co pairs at 2.50 Å, all at 5.10 Å and none at 5.66 Å", "energy_meV_per_magnetic_atom": -11.9}, {"order": "parallel spins", "energy_meV_per_magnetic_atom": 0}, {"order": "spins opposed in all of the Co–Co pairs at 2.50 Å, none at 5.10 Å and half at 5.66 Å", "energy_meV_per_magnetic_atom": 40}]}, "ground_state": {"method": "r²SCAN", "program": "dft", "energy_above_hull_meV_per_atom": 85}, "notes_on_the_results": {"notes": ["By their coarse meshes of k-points, the list's energies can be several meV off.", "Spins are parallel out to 5.02 Å, and opposed in all of the Co–Co pairs at 5.08 Å and in all at 5.67 Å.", "This is the lowest state found from nine collinear starts. The list's distances and energies, per Co, are from rougher runs with fewer k-points, on the structure relaxed from parallel spins. With the two compared states relaxed and with the full k-points, this state lies 8.2 meV per Co below parallel spins. The list leaves out further states, from +4.9 up."]}}